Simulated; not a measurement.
{"formula": "BaGa2Al2", "space_group": "I4/mmm", "property": "orbital make-up of the electronic states", "method": {"name": "r²SCAN, with Löwdin's projections of the states", "program": "our DFT code", "known_error": "In our tests on 61 crystals, our DFT code and VASP agreed within 0.05 eV on a centre and 1 point on a share nine times in ten, but another choice of orbitals often changes a share by 10 to 60% of itself, and typically moves a centre by 0.1 eV, or by 0.3 for an early metal's d and 0.7 for a metal's p."}, "notes": ["Our DFT code projects the states on free atoms' orbitals, made orthogonal by Löwdin's method, and our own script averages over energy, so counts and shares are approximate.", "A shell's centre is the mean energy of the middle 80% of its filled states, over all its element's atoms, and its marks are the means around their 10% and 90% points. Its count includes its share of the bonds, so a formally empty shell has one too.", "Energies are from the Fermi level, and states are counted down to −17 eV. A shell may have gaps between its marks, so its centre is a mean and needn't be a level. Weight in a distant band can pull a mark far out, and the centre too.", "Densities of states are of both spins, and are converged to about 5%, except beside narrow peaks and in dips. Those at the Fermi level are averaged over about 0.1 eV, so beside a steep edge they take in its tail.", "The rest of the states lies in shells that aren't named, such as most elements' outer s, or in no orbital, as between the atoms. Most metals' empty p shells aren't projected on, so their neighbours' counts and shares take in part of that weight.", "The empty d shell of Ba is projected on for the shares, and not for the counts.", "The d shell of Ba is wide enough to take in part of the neighbours' states, so its weight at the Fermi level can be too high.", "These states are calculated without spin–orbit coupling, which would split Ba 5p."], "structure": {"cell": {"a": 4.498, "c": 11.092}, "sites": [["Ba", "2a", 0, 0, 0], ["Ga", "4e", 0, 0, 0.3806], ["Al", "4d", 0, 0.5, 0.25]], "relaxed_in": "r²SCAN", "starting_structure": "a calculated one from the Materials Project"}, "values": {"filled_shells": {"Ba 5p": {"electrons_per_atom": 5.9, "centre_eV": -13.73, "lower_mark_eV": -13.9, "upper_mark_eV": -12.2}, "Ga 4s": {"electrons_per_atom": 1.1, "centre_eV": -6.83, "lower_mark_eV": -9.1, "upper_mark_eV": -3.1}, "Ga 4p": {"electrons_per_atom": 2.6, "centre_eV": -2.99, "lower_mark_eV": -7.6, "upper_mark_eV": -0.9}, "Al 3p": {"electrons_per_atom": 2.1, "centre_eV": -3.64, "lower_mark_eV": -8.9, "upper_mark_eV": -1.0}}, "states_at_the_fermi_level_per_eV_per_atom": 0.25, "mean_states_per_eV_per_atom_in_ranges_from_the_fermi_level": {"−1.5 to 0 eV": 0.32, "−0.3 to 0 eV": 0.2, "0 to 0.3 eV": 0.27, "0 to 1.5 eV": 0.36}, "shares_at_the_fermi_level_percent": {"Ga 4p": 33, "Al 3p": 24, "Ba 5d": 19, "Ga 4s": 6, "the rest": 18}, "states_at_the_fermi_level_per_eV_per_atom_of_its_element": {"Ba 5d": 0.23, "Ga 4s": 0.038, "Ga 4p": 0.2, "Al 3p": 0.15}}, "ground_state": {"method": "r²SCAN", "program": "our DFT code", "energy_above_hull_meV_per_atom": 0, "magnetic_order": "none"}, "notes_on_the_results": {"notes": ["Within 1.5 eV of the Fermi level the density of states, per eV and atom and averaged over about 0.1 eV, is highest (0.54) at +0.55 eV. Within 1.5 eV of the Fermi level it is lowest (0.19) at −0.50 eV."]}, "run_times": {"this_property": ["Our DFT code, r²SCAN single point with density of states, 2 runs (5 atoms, 9×9×9 k-mesh, 16×16×16 k-mesh for the density of states): 32 s each on 4 vCPUs (AMD EPYC).", "Of these, the runs added for the analysis of the shells (methods run: r²SCAN) used 2.1 vCPU-minutes.", "Of these, the runs added for the analysis of the Fermi level (methods run: r²SCAN) used 2.1 vCPU-minutes.", "A calculation may also rest on runs that weren't added for it."]}}